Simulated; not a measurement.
{"material": "ZrO2 with Y on 18.8% of the cation sites and compensating vacancies on 4.69% of the O sites, stress-free", "series": ["Fluorite oxides with 6 Y on cation sites and 3 anion vacancies, in a cell of 32 formula units, stress-free: the host changes", "ZrO2 with 6 X on cation sites and 3 anion vacancies, in a cell of 32 formula units, stress-free: the element X changes", "ZrO2 with 2n Y on cation sites and n anion vacancies, in a cell of 32 formula units, stress-free: the number n changes"], "method": "Plane-wave PAW DFT in our DFT code, with static nuclei, in a neutral periodic cell of 32 formula units, Zr26Y6O61. Structures were searched with the learned potential PET-MAD, which also proposed the steps, and relaxed on r²SCAN+rVV10's forces at the k-point (¼, ¼, ¼). Values in r²SCAN, PBEsol and LDA are each relaxed again in that functional, on its own lattice, and HSE06's are single points on the r²SCAN+rVV10 structures. Energies, gaps and charges are taken on four k-points that include Γ, after a search for lower electronic states, which also tries spin in the main method, and in the others if the gap is narrow. A gap is between the last filled and the first empty level there, a defect's included. The smooth cutoff is centred at 570 eV, or 510 eV in HSE06. The cell's edges are free and its angles held, but for the monoclinic phase's own. The polar phase's long axis is a, its polar and spacer layers alternate along b, and its polar axis is c. Space groups are those of the pure oxides. Each phase was tested for a plateau by relaxing its atoms further, towards 0.001 eV/Å, and then its cell if they moved, and any fall of over 0.5 meV per formula unit was kept. The cations are in one fixed quasi-random arrangement. Coordinations are Hoppe's effective ones, with their weighted bond lengths. PET-MAD tried each compensating vacancy or guest anion on each site in turn, separately in each stress-free phase. With several such vacancies that reaches only a few of their arrangements, so a phase's lowest one may lie several to tens of meV per formula unit under the one that is given. The search for the tetragonal phase leans against forms in which Hf and Zr lose their eighth bond, and of two searches for a sevenfold phase, one that keeps it whole is preferred to one that half collapses. Two cells' levels are lined up by the mean electrostatic potential at their O atoms. There is no vibrational, surface or interface energy.", "known_errors": ["The checks against measurements give mean differences, for r²SCAN+rVV10 unless another method is named. Our marks were set beforehand. A value's is in brackets, and changes between compositions or stresses have to be within 50% of their size, with 80% going the right way.", "The polar phase's lattice constants, against measured ones of HfO2 with Ce, Y or Zr and of ZrO2: 0.6% off on 16 values (mark 1%). This met our marks.", "The HSE06 gap, against a film of Hf0.5Zr0.5O2: 6% too high on 1 value (mark 10%). This met our marks.", "The tetragonal phase's energy over the monoclinic's at 0 K, against the heats of that change in hot HfO2 and ZrO2: 28% too high on 2 values (mark 30%); the change is 98% off. This missed our marks.", "Whether the dopants with which one lab found a high remanent polarisation (Y, La, Sr, Ba, Nd, Sm and Er) favour polar over monoclinic HfO2, at 6.25%, more than those with a low one (Al, Ga, In, Mg, Co and Ni): 42 of 42 pairs go the right way. This met our marks. The order within either group wasn't tested.", "Which way HfO2's phases move with more Y, Sr, Ba, Mg or Ce, against experiment: 5 of 6 go the right way. This met our marks. The wrong one is Mg's.", "Other dopants weren't checked, nor the effects of vacancies or strain.", "VASP's r²SCAN+rVV10 differs by 6% on 23 energies (of 36 meV per formula unit on average).", "In undoped crystals, on 33 energies (of 47 meV per formula unit on average), the differences from the RPA are 6% for r²SCAN+rVV10, 33% for r²SCAN, 13% for PBEsol, 35% for LDA and 50% for HSE06.", "A doped cell's stress-free phases are searched twice, the second time harder. So a lower form may remain.", "Another quasi-random arrangement of the dopants changed 84 energies between phases by 24% on average, and 28 meV per formula unit at most."], "doubts": ["Some of these results are doubtful; see the notes after them."], "energy_over_the_polar_phase_meV_per_formula_unit": {"monoclinic (P2₁/c)": {"r²SCAN+rVV10": -7.1, "r²SCAN": -23.8, "PBEsol": -21.8, "HSE06": -36.4, "methods_agree_on_the_sign": "yes among these, but the polar phase isn't kept in LDA"}, "antipolar orthorhombic (Pbca)": {"r²SCAN+rVV10": -10.4, "r²SCAN": -8.8, "PBEsol": -8.0, "HSE06": -7.4, "methods_agree_on_the_sign": "yes among these, but the polar phase isn't kept in LDA"}, "tetragonal (P4₂/nmc)": {"r²SCAN+rVV10": -74.1, "r²SCAN": -66.4, "PBEsol": -69.2, "HSE06": -65.3, "methods_agree_on_the_sign": "yes among these, but the polar phase isn't kept in LDA"}}, "lowest_of_these": {"r²SCAN+rVV10": "tetragonal", "r²SCAN": "tetragonal", "PBEsol": "tetragonal", "HSE06": "tetragonal"}, "r²SCAN+rVV10_over_the_polar_phase_in_two_other_quasi_random_arrangements_searched_once_meV_per_formula_unit": ["no polar phase was found", "no polar phase was found"], "changes": {"from": "ZrO2, stress-free", "the monoclinic (P2₁/c) phase's energy over the polar phase's, in meV per formula unit": {"r²SCAN+rVV10": 27.1, "r²SCAN": 26.6, "PBEsol": 30.9, "HSE06": 26.3, "methods_agree_on_the_sign": "yes among these, but the polar phase isn't kept in LDA"}, "the antipolar orthorhombic (Pbca) phase's energy over the polar phase's, in meV per formula unit": {"r²SCAN+rVV10": 3.4, "r²SCAN": 1.2, "PBEsol": 3.2, "HSE06": 0.0, "methods_agree_on_the_sign": "too close to tell among these, but the polar phase isn't kept in LDA"}, "the tetragonal (P4₂/nmc) phase's energy over the polar phase's, in meV per formula unit": {"r²SCAN+rVV10": -100.9, "r²SCAN": -96.8, "PBEsol": -95.2, "HSE06": -97.0, "methods_agree_on_the_sign": "yes among these, but the polar phase isn't kept in LDA"}, "the polar phase's gap, in eV": {"r²SCAN+rVV10": -0.48, "r²SCAN": -0.44, "PBEsol": -0.37, "HSE06": -0.49, "methods_agree_on_the_sign": "yes among these, but the polar phase isn't kept in LDA"}, "the polar phase's last filled and first empty levels, in eV": {"HSE06": [0.01, -0.47]}}, "phases": {"polar orthorhombic (Pca2₁)": {"search": "PET-MAD relaxed 523 starts, of which 45 kept this phase, and r²SCAN+rVV10 refined 3.", "r²SCAN+rVV10": {"a_b_c_A": [5.24, 5.129, 5.163], "volume_per_cation_site_A3": 34.69, "by_element": {"Y": {"coordination": 6.4, "bond_A": 2.277, "bader_charge_e": 2.24}, "Zr": {"coordination": 6.5, "bond_A": 2.143, "bader_charge_e": 2.68}, "O": {"coordination": 3.4, "bond_A": 2.161, "bader_charge_e": -1.36}}, "mean_anion_shifts_from_fluorite_A": {"tetragonal_along_a": 0.272, "polar_along_c": 0.178, "antipolar_along_c": 0.169}, "rms_shift_from_the_pure_phase_A": 0.28}, "r²SCAN": {"a_b_c_A": [5.258, 5.139, 5.175]}, "PBEsol": {"a_b_c_A": [5.225, 5.115, 5.15]}, "gap_eV": {"r²SCAN+rVV10": 3.92, "r²SCAN": 3.96, "PBEsol": 3.5, "HSE06": 5.03}, "lowest_sites_found": [{"what": "anion vacancy", "bonded_sites": ["Y", "Y", "Zr"], "nearest_dopant_A": 2.1, "nearest_vacancy_A": 2.9}, {"what": "anion vacancy", "bonded_sites": ["Y", "Y", "Zr"], "nearest_dopant_A": 2.1, "nearest_vacancy_A": 2.9}, {"what": "anion vacancy", "bonded_sites": ["Zr", "Zr", "Zr"], "nearest_dopant_A": 4.3, "nearest_vacancy_A": 5.1}]}, "monoclinic (P2₁/c)": {"search": "PET-MAD relaxed 307 starts, of which 193 kept this phase, and r²SCAN+rVV10 refined 18.", "r²SCAN+rVV10": {"a_b_c_A": [5.341, 5.204, 5.235], "angles_deg": [90.0, 90.0, 98.5], "volume_per_cation_site_A3": 35.98, "by_element": {"Y": {"coordination": 6.6, "bond_A": 2.278, "bader_charge_e": 2.24}, "Zr": {"coordination": 6.4, "bond_A": 2.131, "bader_charge_e": 2.67}, "O": {"coordination": 3.3, "bond_A": 2.151, "bader_charge_e": -1.36}}}, "r²SCAN": {"a_b_c_A": [5.364, 5.222, 5.244], "angles_deg": [90.0, 90.0, 98.7]}, "PBEsol": {"a_b_c_A": [5.334, 5.198, 5.225], "angles_deg": [90.0, 90.0, 98.9]}, "LDA": {"a_b_c_A": [5.283, 5.157, 5.186], "angles_deg": [90.0, 90.0, 98.7]}, "gap_eV": {"r²SCAN+rVV10": 4.04, "r²SCAN": 4.06, "PBEsol": 3.58, "LDA": 3.55, "HSE06": 5.14}, "last_filled_and_first_empty_levels'_shifts_from_the_polar_phase_eV": {"HSE06": [-0.08, 0.02]}, "lowest_sites_found": [{"what": "anion vacancy", "bonded_sites": ["Y", "Y", "Zr"], "nearest_dopant_A": 2.1, "nearest_vacancy_A": 5.6}, {"what": "anion vacancy", "bonded_sites": ["Zr", "Zr", "Zr"], "nearest_dopant_A": 3.8, "nearest_vacancy_A": 5.2}, {"what": "anion vacancy", "bonded_sites": ["Zr", "Zr", "Zr"], "nearest_dopant_A": 3.6, "nearest_vacancy_A": 5.2}]}, "antipolar orthorhombic (Pbca)": {"search": "PET-MAD relaxed 395 starts, of which 202 kept this phase, and r²SCAN+rVV10 refined 11.", "r²SCAN+rVV10": {"a_b_c_A": [5.254, 5.101, 5.159], "volume_per_cation_site_A3": 34.57, "by_element": {"Y": {"coordination": 6.8, "bond_A": 2.297, "bader_charge_e": 2.25}, "Zr": {"coordination": 6.6, "bond_A": 2.142, "bader_charge_e": 2.68}, "O": {"coordination": 3.4, "bond_A": 2.163, "bader_charge_e": -1.36}}}, "r²SCAN": {"a_b_c_A": [5.267, 5.113, 5.172]}, "PBEsol": {"a_b_c_A": [5.24, 5.089, 5.146]}, "gap_eV": {"r²SCAN+rVV10": 3.9, "r²SCAN": 3.96, "PBEsol": 3.49, "HSE06": 5.01}, "last_filled_and_first_empty_levels'_shifts_from_the_polar_phase_eV": {"HSE06": [-0.01, -0.04]}, "lowest_sites_found": [{"what": "anion vacancy", "bonded_sites": ["Y", "Y", "Zr"], "nearest_dopant_A": 2.0, "nearest_vacancy_A": 5.3}, {"what": "anion vacancy", "bonded_sites": ["Zr", "Zr", "Zr"], "nearest_dopant_A": 3.7, "nearest_vacancy_A": 4.8}, {"what": "anion vacancy", "bonded_sites": ["Y", "Zr", "Zr"], "nearest_dopant_A": 2.0, "nearest_vacancy_A": 4.8}]}, "tetragonal (P4₂/nmc)": {"search": "PET-MAD relaxed 211 starts, of which 211 kept this phase, and r²SCAN+rVV10 refined 18.", "r²SCAN+rVV10": {"a_b_c_A": [5.146, 5.139, 5.142], "volume_per_cation_site_A3": 33.99, "by_element": {"Y": {"coordination": 7.8, "bond_A": 2.321, "bader_charge_e": 2.26}, "Zr": {"coordination": 6.8, "bond_A": 2.157, "bader_charge_e": 2.69}, "O": {"coordination": 3.6, "bond_A": 2.182, "bader_charge_e": -1.37}}, "rms_shift_from_the_pure_phase_A": 0.23, "share_of_Hf_and_Zr_with_eight_bonds_of_those_that_vacancies_allow": 0.74}, "r²SCAN": {"a_b_c_A": [5.163, 5.156, 5.158]}, "PBEsol": {"a_b_c_A": [5.13, 5.124, 5.127]}, "LDA": {"a_b_c_A": [5.085, 5.081, 5.084]}, "gap_eV": {"r²SCAN+rVV10": 4.31, "r²SCAN": 4.32, "PBEsol": 3.8, "LDA": 3.78, "HSE06": 5.45}, "last_filled_and_first_empty_levels'_shifts_from_the_polar_phase_eV": {"HSE06": [0.0, 0.42]}, "note": "It's nearer to the cubic phase than to the tetragonal one, and that shift is from the cubic one.", "lowest_sites_found": [{"what": "anion vacancy", "bonded_sites": ["Zr", "Zr", "Zr", "Zr"], "nearest_dopant_A": 4.3, "nearest_vacancy_A": 5.8}, {"what": "anion vacancy", "bonded_sites": ["Zr", "Zr", "Zr", "Zr"], "nearest_dopant_A": 4.3, "nearest_vacancy_A": 5.7}, {"what": "anion vacancy", "bonded_sites": ["Zr", "Zr", "Zr", "Zr"], "nearest_dopant_A": 4.3, "nearest_vacancy_A": 5.7}]}, "non-polar orthorhombic (Pbcn)": {"search": "PET-MAD relaxed 507 starts, of which 0 kept this phase, and r²SCAN+rVV10 refined 2.", "not_found": "In r²SCAN+rVV10 it relaxed to a structure nearer to the cubic phase. It ended 0.36 Å rms from the pure cubic phase, with 8 atoms over 0.7 Å from its sites, and 21% of the way to the polar phase. That end lies at -60.8 meV per formula unit from the polar phase."}}, "r²SCAN+rVV10_structure_of_the_polar_phase": {"cell_A": [[10.479, 0.0, 0.0], [0.0, 10.258, 0.0], [0.0, 0.0, 10.326]], "fractional_positions": {"Y": "0.0122 0.9960 0.0028; 0.2337 0.5304 0.2462; 0.5171 0.2289 0.2610; 0.5070 0.5133 0.5183; 0.5062 0.7552 0.7549; 0.7298 0.5082 0.2544", "Zr": "0.0075 0.0054 0.4881; 0.9845 0.2508 0.2448; 0.9814 0.2389 0.7449; 0.0177 0.5074 0.9938; 0.0175 0.5122 0.4933; 0.9782 0.7435 0.2417; 0.9925 0.7425 0.7491; 0.2403 0.0113 0.2548; 0.2306 0.0043 0.7445; 0.2547 0.2297 0.9856; 0.2360 0.2493 0.5153; 0.2436 0.5132 0.7438; 0.2673 0.7426 0.9926; 0.2670 0.7511 0.5011; 0.5098 0.0078 0.0068; 0.4862 0.0104 0.5170; 0.4875 0.2440 0.7594; 0.5110 0.5092 0.9998; 0.4872 0.7475 0.2438; 0.7556 0.0058 0.2406; 0.7363 0.0048 0.7427; 0.7692 0.2386 0.9967; 0.7599 0.2352 0.4989; 0.7409 0.4957 0.7592; 0.7647 0.7323 0.9897; 0.7665 0.7344 0.5144", "O": "0.1438 0.1472 0.1305; 0.1038 0.1473 0.3788; 0.1223 0.1320 0.6250; 0.1176 0.1430 0.8685; 0.0830 0.4012 0.1567; 0.1839 0.4077 0.4138; 0.0852 0.3878 0.6536; 0.1815 0.4011 0.9127; 0.1237 0.6591 0.1141; 0.1117 0.6567 0.3748; 0.1402 0.6363 0.6195; 0.1191 0.6331 0.8676; 0.0744 0.9113 0.1952; 0.1766 0.9159 0.4254; 0.0811 0.8923 0.6524; 0.1749 0.8903 0.8974; 0.3860 0.1237 0.1246; 0.3588 0.1534 0.3875; 0.3717 0.1291 0.6349; 0.3609 0.1005 0.8759; 0.3433 0.3728 0.6354; 0.4204 0.3409 0.9255; 0.3824 0.6215 0.1186; 0.3686 0.6287 0.3790; 0.3783 0.6329 0.6317; 0.3679 0.6047 0.8765; 0.3218 0.8586 0.1594; 0.4198 0.8765 0.3934; 0.3501 0.8823 0.6430; 0.4249 0.8511 0.9276; 0.6486 0.1345 0.1234; 0.6253 0.0827 0.3869; 0.6253 0.1427 0.6320; 0.6107 0.1345 0.8788; 0.5225 0.4183 0.1781; 0.6340 0.3616 0.4128; 0.5767 0.4011 0.6954; 0.6763 0.3982 0.9346; 0.6292 0.6479 0.1223; 0.6203 0.6725 0.3834; 0.6499 0.6240 0.6315; 0.6251 0.6290 0.8789; 0.5823 0.9071 0.1719; 0.6108 0.8880 0.6068; 0.6664 0.8895 0.8915; 0.8889 0.1129 0.1274; 0.8633 0.1225 0.3694; 0.8802 0.1025 0.6178; 0.8604 0.1076 0.8660; 0.8213 0.3413 0.1632; 0.9155 0.3592 0.4135; 0.8231 0.3400 0.6629; 0.9287 0.3451 0.9097; 0.8850 0.6088 0.1206; 0.8709 0.6186 0.3808; 0.8933 0.6067 0.6255; 0.8706 0.5987 0.8740; 0.8299 0.8515 0.1454; 0.8788 0.8728 0.3981; 0.8362 0.8457 0.6676; 0.9220 0.8323 0.9086"}}, "notes_on_the_results": {"doubts": ["The cell that is listed as the polar phase is strongly distorted, and lies 37% of the way to the tetragonal phase. The other energies count from it.", "Of two searches for the stress-free polar phase, before any neutral vacancy was added, the less distorted cell was kept, which lay 37% of the way to another phase or variant. The other, at 41%, was 8 meV per formula unit lower in r²SCAN+rVV10.", "In LDA, the polar phase relaxed to a structure nearer to the tetragonal phase. It ended 0.22 Å rms from the pure tetragonal phase, with 1 atom over 0.7 Å from its sites, and 13% of the way to the polar phase.", "The cell that is listed as the antipolar phase is strongly distorted, and lies 26% of the way to the cubic phase.", "Of two searches for the stress-free antipolar phase, before any neutral vacancy was added, the less distorted cell was kept, which lay 26% of the way to another phase or variant. The other, at 38%, was 19 meV per formula unit lower in r²SCAN+rVV10.", "In LDA, the antipolar phase relaxed to a structure nearer to the cubic phase. It ended 0.20 Å rms from the pure cubic phase, with 0 atoms over 0.7 Å from its sites, and 11% of the way to the polar phase.", "Of the Hf and Zr that could have eight bonds in the tetragonal cell, fewer keep them in r²SCAN (49%) than in r²SCAN+rVV10 (74%). So that cell has distorted there, and part of the difference between the functionals is one of structure."]}, "run_times": ["one phase's search with PET-MAD, and its r²SCAN+rVV10 relaxations in our DFT code, 15 runs (93 atoms): 1,289 to 4,470 s each on 4 vCPUs (AMD EPYC).", "one phase's search with PET-MAD, and its r²SCAN+rVV10 relaxations in our DFT code, 5 runs (93 atoms): 3,191 to 5,013 s each on 8 vCPUs (AMD EPYC).", "tighter r²SCAN+rVV10 relaxations of the phases in our DFT code, 10 runs (93 atoms): 135 to 184 s each on 8 vCPUs (Intel Xeon).", "r²SCAN+rVV10 single points in our DFT code, with a search for lower electronic states and Bader charges (93 atoms): 483 s on 16 vCPUs (AMD EPYC).", "the phases, bands and saddle relaxed again in r²SCAN, in our DFT code, with steps from PET-MAD (93 atoms): 219 s on 8 vCPUs (AMD EPYC).", "tighter r²SCAN relaxations of the phases in our DFT code (93 atoms): 169 s on 8 vCPUs (AMD EPYC).", "r²SCAN single points in our DFT code, with a search for lower electronic states (93 atoms): 188 s on 16 vCPUs (AMD EPYC).", "the phases, bands and saddle relaxed again in PBEsol, in our DFT code, with steps from PET-MAD (93 atoms): 183 s on 8 vCPUs (AMD EPYC).", "tighter PBEsol relaxations of the phases in our DFT code (93 atoms): 116 s on 8 vCPUs (AMD EPYC).", "PBEsol single points in our DFT code, with a search for lower electronic states (93 atoms): 53 s on 16 vCPUs (AMD EPYC).", "the phases, bands and saddle relaxed again in LDA, in our DFT code, with steps from PET-MAD (93 atoms): 588 s on 8 vCPUs (AMD EPYC).", "tighter LDA relaxations of the phases in our DFT code (93 atoms): 51 s on 8 vCPUs (AMD EPYC).", "LDA single points in our DFT code, with a search for lower electronic states (93 atoms): 24 s on 16 vCPUs (AMD EPYC).", "HSE06 single points in our DFT code, with a search for lower electronic states (93 atoms): 38 s on one H200."]}